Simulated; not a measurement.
{"formula": "NiPt(CN)6", "space_group": "Fm-3m", "property": "infrared spectrum", "method": {"name": "r²SCAN, from the harmonic vibrations at Γ and the Born charges, with those charges from Berry phases, and with the electronic permittivity in HSE06", "program": "dft", "known_error": "In our tests of r²SCAN on 200 measured infrared and Raman lines of 41 crystals, half of the frequencies were within 1.6% and nine in ten within 7%, soft ones worst, but no intensity was compared with a measurement; none of those tests was on a magnet."}, "notes": ["In our tests HSE06's electronic permittivity was 5% below the measured one in MnO, and 7 to 25% below PBEsol+U's in four oxides.", "Only a few kinds of bond are examined in naming a mode's motion, so it may also stretch others.", "The magnetic order has less symmetry than the atoms, and the modes are averaged over its domains, so any splitting that it causes is left out.", "The lines are at their harmonic, transverse frequencies. Stability away from Γ wasn't calculated. Intensities are areas, averaged over directions and for a mole of the formula as it's written. A relative one has the largest as 100, and is null where symmetry forbids the line. Only the main shares of the kinetic energy are given.", "The values leave out spin–orbit coupling.", "The remaining notes are on the crystal's structure and ground state.", "r²SCAN can choose the wrong magnetic order, or give one to a crystal that really has none."], "caution": "The crystal's structure or ground state is in some doubt; see the notes after the results.", "values": {"infrared_active_lines": 5, "strongest_line_cm-1": 463, "its_intensity_km_per_mol": 429, "total_intensity_km_per_mol": 807, "highest_polar_longitudinal_frequency_cm-1": 2295, "lines": [{"frequency_cm-1": 63, "symmetry": "T1g", "relative_intensity": null, "raman_active": false, "kinetic_energy": "N 67%, C 33%", "motion": "shifts CN groups"}, {"frequency_cm-1": 193, "symmetry": "T1u", "relative_intensity": 4, "raman_active": false, "kinetic_energy": "Ni 47%, Pt 33%, N 20%"}, {"frequency_cm-1": 213, "symmetry": "T2u", "relative_intensity": null, "raman_active": false, "kinetic_energy": "N 83%, C 17%", "motion": "shifts CN groups"}, {"frequency_cm-1": 253, "symmetry": "T2g", "relative_intensity": null, "raman_active": true, "kinetic_energy": "N 75%, C 25%", "motion": "shifts CN groups"}, {"frequency_cm-1": 277, "symmetry": "T1u", "relative_intensity": 30, "raman_active": false, "kinetic_energy": "N 54%, Ni 35%"}, {"frequency_cm-1": 328, "symmetry": "T1g", "relative_intensity": null, "raman_active": false, "kinetic_energy": "C 67%, N 33%", "motion": "turns CN groups"}, {"frequency_cm-1": 452, "symmetry": "T2g", "relative_intensity": null, "raman_active": true, "kinetic_energy": "C 75%, N 25%", "motion": "turns CN groups"}, {"frequency_cm-1": 463, "symmetry": "T2u", "relative_intensity": null, "raman_active": false, "kinetic_energy": "C 83%, N 17%", "motion": "turns CN groups"}, {"frequency_cm-1": 463, "symmetry": "T1u", "relative_intensity": 100, "raman_active": false, "kinetic_energy": "C 53%, N 41%", "motion": "shifts CN groups"}, {"frequency_cm-1": 508, "symmetry": "T1u", "relative_intensity": 5, "raman_active": false, "kinetic_energy": "C 65%, N 21%", "motion": "turns CN groups"}, {"frequency_cm-1": 509, "symmetry": "Eg", "relative_intensity": null, "raman_active": true, "kinetic_energy": "N 57%, C 43%", "motion": "shifts CN groups"}, {"frequency_cm-1": 559, "symmetry": "A1g", "relative_intensity": null, "raman_active": true, "kinetic_energy": "N 57%, C 43%", "motion": "shifts CN groups"}, {"frequency_cm-1": 2294, "symmetry": "T1u", "relative_intensity": 49, "raman_active": false, "kinetic_energy": "C 56%, N 44%", "motion": "stretches C–N"}, {"frequency_cm-1": 2300, "symmetry": "Eg", "relative_intensity": null, "raman_active": true, "kinetic_energy": "C 57%, N 43%", "motion": "stretches C–N"}, {"frequency_cm-1": 2328, "symmetry": "A1g", "relative_intensity": null, "raman_active": true, "kinetic_energy": "C 57%, N 43%", "motion": "stretches C–N"}]}, "structure": {"cell": {"a": 10.404}, "sites": [["Ni", "4a", 0, 0, 0], ["Pt", "4b", 0.5, 0.5, 0.5], ["C", "24e", 0.3068, 0, 0], ["N", "24e", 0.1963, 0, 0]], "relaxed_in": "r²SCAN", "starting_structure": "a calculated one from the Materials Cloud three-dimensional crystals database, as copied in the data set Massive Atomic Diversity"}, "ground_state": {"method": "r²SCAN", "program": "dft", "energy_above_hull_meV_per_atom": 349, "magnetic_order": "antiferromagnetic"}, "notes_on_the_results": {"notes": ["By symmetry, the optical modes are 2A1g + 2Eg + 2T2g, seen in Raman spectra alone; 5T1u, seen in infrared spectra alone; and 2T1g + 2T2u, seen in neither.", "The Born charges, as means over directions and each element's atoms, are 1.90 for Ni, 0.18 for Pt, 0.23 for C and −0.57 for N. A line's dipole needn't follow from the mean Born charges, since their principal values run from −1.00 to −0.36 for N. A flat surface's strongest phonon polariton, at which the permittivity is −1, lies at 471 cm⁻¹.", "The remaining notes are on the crystal's structure and ground state.", "The spins lie 7.4 Å or more apart and hardly couple, so they would be paramagnetic at all but the lowest temperatures.", "Without a U, the gap in r²SCAN of a compound with moments on an open d shell can be several times too narrow."]}, "run_times": {"this_property": ["r²SCAN finite-difference Γ-point phonons with their ground state (28 atoms, 25 k-points, spin-polarised): 5.8 min on 16 vCPUs (Intel Xeon).", "r²SCAN single point with Berry-phase polarisation (28 atoms, 3×3×3 k-mesh, spin-polarised): 29 s on 4 vCPUs (Intel Xeon).", "r²SCAN single point with Berry-phase polarisation, 10 runs (28 atoms, 3×3×3 k-mesh, spin-polarised): 10 to 40 s each on 16 vCPUs, summing to 3.3 min.", "HSE06 single point (28 atoms, 4 k-points, spin-polarised): 24 s on 16 vCPUs (Intel Xeon).", "HSE06 DFPT permittivity and Born charges with their ground state (28 atoms, 4 k-points, further k-points of its own for the field's response, spin-polarised): 3.0 min on 32 vCPUs (Intel Xeon).", "Together these used 4.2 vCPU-hours."]}}